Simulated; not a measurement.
{"formula": "Tb3ReB7", "space_group": "Cmcm", "property": "optical response and colour of a metal", "method": {"name": "r²SCAN", "program": "our DFT code", "known_error": "In our tests on 21 metals, its reflectance near 633 nm missed the measured one by 4 percentage points in the median, but by 19 to 28 in copper, TiN and AuAl₂, and in an earlier test by 38 in VN."}, "notes": ["The spectrum is that of independent particles, without local fields or spin–orbit coupling. The free electrons' damping isn't calculated, but taken as 0.1 eV. The transitions between bands are smeared by 0.1 eV, and their lifetimes, which would smooth peaks and dips, are left out.", "A reflectance is a flat surface's at normal incidence, and the colour is that of its mirror reflection in daylight. They and ε are means over polarisations. The film is free-standing and has that mean ε, and the sunlight is AM1.5G. The sphere is far smaller than the wavelength, and a value for a range is a mean over photon energy.", "The 4f electrons of Tb are held in the core, so every transition from or to them is missing.", "The lowest plasmon is taken as the first energy at which ε₁ rises through zero with an ε₂ under 2, or under 5 if that zero is sharp. The strongest peak of energy loss can lie far higher. Over 8 eV ε₁ often grazes zero, so the plasmon can be many eV wide, and another zero could have counted. Its energy hasn't been tested against measurement.", "The remaining notes are on the crystal's structure and ground state.", "Tb is calculated as trivalent, with its 4f electrons held in the core, so their moment and levels are left out. Its PAW file is pslibrary's, regenerated with an added f projector that was set by agreement with VASP.", "The ground state's values with spin–orbit coupling are our DFT code's without it, plus the changes that VASP finds in r²SCAN, since our DFT code can't add it with our PAW files that hold 4f electrons in the core."], "values": {"unscreened_plasma_energy_of_free_electrons_eV": 1.83, "least_unscreened_plasma_energy_over_polarisations_eV": 1.56, "polarisation_of_plasmon_and_onset": "along a", "lowest_plasmon_eV": 18.76, "interband_onset_eV": null, "reflectance_percent": {"450 nm": 37, "550 nm": 42, "633 nm": 41, "650 nm": 41}, "permittivity_at_633_nm": {"ε1": 8.5, "ε2": 13}, "interband_ε2": {"0.5 eV": 25, "0.75 eV": 18, "1 eV": 21, "1.25 eV": 18, "1.5 eV": 14, "2 eV": 13, "3 eV": 13, "5 eV": 9.3}, "colour_CIELAB": {"L*": 70, "a*": -2, "b*": 4, "C*": 4}, "sunlight_absorbed_by_an_opaque_piece_percent": 57, "daylight_through_a_10_nm_film_percent": 32, "width_of_hyperbolic_range_eV": 0.0, "absorption_of_a_small_sphere_in_water_um2_per_um3": {"400 to 700 nm": 12, "700 to 1350 nm": 5.7}, "mean_interband_ε2_from_800_to_2500_nm": 19}, "structure": {"cell": {"a": 3.551, "b": 15.856, "c": 9.37}, "sites": [["Tb", "4c", 0, 0.2417, 0.25], ["Tb", "8f", 0, 0.1046, 0.5602], ["Re", "4c", 0, 0.0535, 0.25], ["B", "4c", 0, 0.4587, 0.25], ["B", "8f", 0, 0.2733, 0.5336], ["B", "8f", 0, 0.3684, 0.6509], ["B", "8f", 0, 0.4788, 0.5964]], "relaxed_in": "r²SCAN", "starting_structure": "a calculated one from the Materials Project"}, "ground_state": {"method": "r²SCAN", "program": "our DFT code", "energy_above_hull_meV_per_atom": 0, "magnetic_order_without_4f_moments": "none"}, "notes_on_the_results": {"notes": ["The free electrons' plasma energy is 1.83 eV (2.2 along a, 1.6 along b and 1.7 along c). The plasmon is given for light polarised along a, where the crystal conducts best. That polarisation's ε₁ first rises through zero at 0.61 eV, but with an ε₂ of 21 that is too damped to count as a plasmon. The lowest zero that is sharp, or has little loss, is the plasmon at 18.76 eV.", "For light polarised along a, the ε₂ of the transitions between bands is already over 1 at 0.3 eV, the lowest energy that is looked at, so no onset is given. A clear window, in which it stays under 1 just above the plasmon, is looked for only where the plasmon lies under 5 eV.", "At 633 nm, depending on the polarisation, it reflects 40% along a, 39% along b and 45% along c, a contrast of 6 points.", "The absorption of a small sphere of it in water has no strong, clear peak between 0.5 and 5 eV, but rises to 38 μm² per μm³ by 5 eV. The sphere's plasmon needs ε₁ near −3.5 and a small ε₂.", "From 6.99 eV to 8 eV, the highest that is looked at, ε₁ is negative for one polarisation and positive for another, and that is the widest of several such stretches. But to count as hyperbolic it has to be larger in size than ε₂ in both, and no such range is 0.05 eV wide. Within that stretch it comes nearest at 7.99 eV, where ε is −1.7 + 7.3i along a, 0.51 + 8.0i along b and 1.7 + 7.0i along c."]}, "run_times": {"this_property": ["Our DFT code, r²SCAN single point with independent-particle optics (22 atoms, 240 k-points, 125 empty bands): 15 min on 16 vCPUs (AMD EPYC)."]}}